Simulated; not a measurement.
{"formula": "CoNi4Ir", "space_group": "P-1", "property": "Bader charges", "method": {"name": "r²SCAN, with Bader's analysis of the density", "program": "our DFT code", "known_error": "In our tests on over 100 crystals, our DFT code's and VASP's mean charges of an element differed by 0.01 e in the median, and by about 0.3 e at most, in perchlorates, where our DFT code's match a calculation with all the electrons."}, "notes": ["A Bader charge is not an oxidation state: in a salt it's usually smaller, and in an alloy it also counts how the atoms share the space.", "Our own script averages the atoms' charges, and gives any maximum of the density on a bond between two like atoms of a non-metal or metalloid to those atoms.", "Electrons between the atoms, as in an electride, count as an atom's unless the density has a maximum there.", "The values leave out spin–orbit coupling.", "The remaining notes are on the crystal's structure and ground state.", "r²SCAN puts the magnetic metals Cr, Fe and Co too low in energy beside many of their compounds, so one that has been made can seem unstable, most of all where that element is among its competing phases.", "The magnetic orders were compared without spin–orbit coupling, which is strong on Ir, and can change which is lowest.", "r²SCAN can give a metal moments that are too large, or that the real one lacks, and can choose the wrong order."], "values": {"mean_charges_e": {"Co": 0.34, "Ni": 0.07, "Ir": -0.61}, "mean_basin_volumes_Å3": {"Co": 10.0, "Ni": 10.5, "Ir": 16.1}}, "structure": {"cell": {"a": 5.027, "b": 5.06, "c": 6.324, "alpha": 78.68, "beta": 78.64, "gamma": 60.3}, "sites": [["Co", "2i", 0.1356, 0.1414, 0.1721], ["Ni", "2i", 0.1388, 0.6328, 0.1663], ["Ni", "2i", 0.2461, 0.2524, 0.5002], ["Ni", "2i", 0.2481, 0.7522, 0.4958], ["Ni", "2i", 0.3544, 0.3683, 0.8327], ["Ir", "2i", 0.3598, 0.8657, 0.8304]], "relaxed_in": "r²SCAN", "starting_structure": "a calculated one from the Alexandria database"}, "ground_state": {"method": "r²SCAN", "program": "our DFT code", "energy_above_hull_meV_per_atom": 17, "magnetic_order": "ferromagnetic"}, "run_times": {"this_property": ["Our DFT code, r²SCAN single point with Bader charges (12 atoms, 700 k-points, spin-polarised): 4.5 min on 16 vCPUs (Intel Xeon)."]}}